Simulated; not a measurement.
{"formula": "MgPd3", "space_group": "P6_3/mmc", "property": "Bader charges", "method": {"name": "r²SCAN, with Bader's analysis of the density", "program": "our DFT code", "known_error": "In our tests on over 100 crystals, our DFT code's and VASP's mean charges of an element differed by 0.01 e in the median, and by about 0.3 e at most, in perchlorates, where our DFT code's match a calculation with all the electrons."}, "notes": ["A Bader charge is not an oxidation state: in a salt it's usually smaller, and in an alloy it also counts how the atoms share the space.", "Our own script averages the atoms' charges, and gives any maximum of the density on a bond between two like atoms of a non-metal or metalloid to those atoms.", "Electrons between the atoms, as in an electride, count as an atom's unless the density has a maximum there."], "caution": "The crystal's structure or ground state is in some doubt; see the notes after the results.", "values": {"mean_charges_e": {"Mg": 1.61, "Pd": -0.54}, "mean_basin_volumes_Å3": {"Mg": 5.4, "Pd": 18.6}}, "structure": {"cell": {"a": 5.587, "c": 4.514}, "sites": [["Mg", "2c", "1/3", "2/3", 0.25], ["Pd", "6h", 0.8333, 0.6666, 0.25]], "relaxed_in": "r²SCAN", "starting_structure": "a calculated one from the Alexandria database"}, "ground_state": {"method": "r²SCAN", "program": "our DFT code", "energy_above_hull_meV_per_atom": 21, "magnetic_order": "ferromagnetic", "kind_of_order_is_decided_in_this_method": false}, "notes_on_the_results": {"notes": ["The remaining notes are on the crystal's structure and ground state.", "The crystal lies 21 meV per atom above another structure of this formula, one from the Materials Project in space group I4/mmm.", "The magnetic order is undecided, since the lowest states are too close to rank with confidence. DFT often gives a metal weak moments that the real one lacks, so this one's may not be real."]}, "run_times": {"this_property": ["Our DFT code, r²SCAN single point with Bader charges (8 atoms, 891 k-points, spin-polarised): 82 s on 4 vCPUs (Intel Xeon)."]}}